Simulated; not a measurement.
{"material": "amorphous CaMgO₂ on monolayer MoS₂", "family": "amorphous insulators on monolayer channels", "design": {"channel": "MoS2", "host": "Ca", "guest": "Mg", "share": 0.5, "nitrogen": 0}, "what": "one periodic stack of amorphous CaMgO₂ and monolayer MoS₂, with two interfaces", "formula": "Ca33Mg33Mo12H8O70S24", "method": "A stack is periodic, with one perfect trigonal prismatic sheet of 12 formula units between the two faces of a film of the insulator. The film was melted and quenched alone by the learned potential PET-MAD, with every mass set to 25 u, and four hydrogens on each face, which extra anions balance (two H₂O in an oxide). Restraints kept it within 21 Å, the anions apart, and each hydrogen on an anion near its face. That potential, with D3's dispersion, laid the sheet on the film and set the stack's height. Then r²SCAN+rVV10 relaxed its atoms for up to about eight steps at Γ, and r²SCAN at one other k-point lined up the sheet and the film's middle by the potentials at their atoms. The insulator's edges are medians over 6 cells of the glass alone, which PET-MAD quenched and r²SCAN relaxed. They are from PBE0 with 1/ε∞ of exact exchange, in one snapshot of PET-MAD's zero-point and 300 K vibrations. The sheet is cut from the 2H crystal, as r²SCAN+rVV10 relaxes that. Its edges are the free sheet's in HSE06, each moved as spin–orbit coupling moves r²SCAN's. The code is our DFT code, but for the crystal, the spin–orbit shifts and the glass's ε∞, which are VASP's.", "check_against_measurements": {"summary": "This method failed its check, against 20 barriers for holes by photoemission on MoS₂ and WS₂ of one or more layers. A change of insulator was 1.31 eV off (root mean square), where 0.5 was allowed and predicting no change gives 1.28. The values were 1.0 eV off, and the worst, one each of TiO₂ and ZnO, 2.5 eV. Three changes of channel on silica were 0.95 eV off, against 0.57. Six conduction edges by internal photoemission were from 0.4 eV too low to 1.4 eV too high. These figures are from before hydrogen was tethered to the anions in the melt. The channel's gap, which the barrier for electrons subtracts, is unchecked, as are the density, the permittivity and the bonds.", "properties": {}}, "caveats": ["The barriers rest on the dipoles of the film's faces, which the potential and the assumed amount of hydrogen set, and the standard errors leave that out. The potential feels no long-range field, and nothing keeps a film unpolarised. So a stack's barriers are for the film's middle, between faces whose own can differ by 2 eV. An insulator that is grown on a sheet may meet it quite differently, and its screening of the sheet's gap isn't included.", "A stack has a gap if r²SCAN gives it over 0.3 eV at its one k-point. The others are averaged in, and the mean is unsound if they are the majority.", "By our own rule, a cell is partly crystallised if its cations' strongest Bragg peak is over half a perfect crystal's. Glassy ones have 0.15 to 0.4 of it, and some lie between.", "The hybrid's gaps of these glasses can miss those of real films by about 2 eV either way. Silica's is 9.9 eV against a measured 8.9 (Afanas'ev and Stesmans, 2000).", "The quick quench leaves defects in some films, such as molecules of water, or silicon with under four anions."], "this_stack": {"electron_barrier_ev": 3.536, "hole_barrier_ev": -0.351, "r2scan_gap_at_one_k_point_ev": 0.299}, "mean_of_all_stacks": {"electron_barrier_ev": 3.368, "hole_barrier_ev": -0.182, "percent_with_a_gap": 50.0}, "partly_crystallised": false, "strongest_bragg_peak_of_the_cations": 0.205, "closest_pair_across_without_hydrogen": {"atoms": "S–Mg", "angstrom": 2.49}, "hydrogens_on_no_anion": 0, "oxygens_with_two_or_more_hydrogens": 0, "quench_ps": 15.3, "structure_from_learned_potential": {"lattice_angstrom": [[11.0, 0.0, 0.0], [-5.5, 9.526, 0.0], [0.0, 0.0, 25.749]], "sites_fractional": [["Mo", 0.1601, 0.6739, 0.0554], ["S", 0.8292, 0.3418, 0.9998], ["S", 0.8282, 0.3417, 0.1173], ["Mo", 0.3258, 0.008, 0.0561], ["S", 0.9932, 0.6749, 0.9958], ["S", 0.9963, 0.6765, 0.1172], ["Mo", 0.1599, 0.1739, 0.0558], ["S", 0.83, 0.8432, 0.996], ["S", 0.8277, 0.8414, 0.1165], ["Mo", 0.3277, 0.5087, 0.0543], ["S", 0.9945, 0.175, 0.9958], ["S", 0.9947, 0.1734, 0.1173], ["Mo", 0.4955, 0.8415, 0.0549], ["S", 0.1585, 0.5061, 0.995], ["S", 0.1632, 0.509, 0.1161], ["Mo", 0.4943, 0.3417, 0.0564], ["S", 0.1607, 0.008, 0.9956], ["S", 0.1612, 0.0093, 0.1167], ["Mo", 0.6626, 0.6757, 0.0557], ["S", 0.3281, 0.3402, 0.9949], ["S", 0.3256, 0.3433, 0.115], ["Mo", 0.8284, 0.0081, 0.0564], ["S", 0.4968, 0.6755, 0.994], ["S", 0.4946, 0.6741, 0.1148], ["Mo", 0.6593, 0.172, 0.0573], ["S", 0.327, 0.8418, 0.995], ["S", 0.328, 0.8429, 0.1145], ["Mo", 0.8284, 0.5108, 0.0574], ["S", 0.4928, 0.1724, 0.9975], ["S", 0.4927, 0.1739, 0.1171], ["Mo", 0.9949, 0.8419, 0.0565], ["S", 0.6625, 0.5086, 0.9963], ["S", 0.6609, 0.5099, 0.117], ["Mo", 0.9972, 0.3406, 0.0572], ["S", 0.663, 0.0098, 0.9956], ["S", 0.6602, 0.0057, 0.1168], ["O", 0.4413, 0.0656, 0.3981], ["Mg", 0.8556, 0.8071, 0.733], ["Mg", 0.8497, 0.011, 0.3933], ["O", 0.0876, 0.1692, 0.5247], ["Mg", 0.1912, 0.3612, 0.4969], ["Mg", 0.7354, 0.9249, 0.7882], ["Ca", 0.8444, 0.1657, 0.691], ["Ca", 0.6413, 0.1152, 0.8421], ["Mg", 0.7336, 0.7365, 0.2808], ["O", 0.4765, 0.3301, 0.7064], ["Ca", 0.3982, 0.5569, 0.2667], ["O", 0.0722, 0.4417, 0.4737], ["O", 0.7272, 0.7326, 0.8716], ["Mg", 0.1679, 0.2436, 0.349], ["Ca", 0.5391, 0.2952, 0.4805], ["O", 0.3156, 0.1214, 0.5005], ["Mg", 0.3765, 0.4701, 0.3897], ["O", 0.8316, 0.6127, 0.3836], ["O", 0.8607, 0.1333, 0.4518], ["O", 0.6423, 0.3145, 0.8971], ["O", 0.7454, 0.8306, 0.4392], ["O", 0.344, 0.5229, 0.5323], ["O", 0.8015, 0.6239, 0.7641], ["O", 0.3138, 0.6383, 0.8644], ["O", 0.3367, 0.7054, 0.2166], ["O", 0.4836, 0.4898, 0.8566], ["Ca", 0.8115, 0.0578, 0.2826], ["O", 0.4027, 0.6424, 0.4244], ["Ca", 0.6516, 0.8125, 0.6284], ["Ca", 0.862, 0.9583, 0.525], ["O", 0.92, 0.5435, 0.8607], ["O", 0.3943, 0.9775, 0.7379], ["Ca", 0.232, 0.6296, 0.3699], ["O", 0.9743, 0.1921, 0.3472], ["Mg", 0.2547, 0.7941, 0.2754], ["O", 0.2863, 0.2673, 0.6071], ["O", 0.4089, 0.7692, 0.3151], ["Mg", 0.0263, 0.3797, 0.307], ["Ca", 0.2529, 0.6434, 0.4997], ["Ca", 0.7877, 0.6204, 0.5668], ["Mg", 0.8832, 0.7651, 0.4324], ["O", 0.2378, 0.4369, 0.3281], ["O", 0.0769, 0.4164, 0.7994], ["O", 0.5001, 0.3995, 0.4092], ["O", 0.9848, 0.4554, 0.3717], ["Ca", 0.5631, 0.6359, 0.484], ["Mg", 0.8683, 0.3366, 0.7921], ["O", 0.8396, 0.2853, 0.2732], ["Mg", 0.1316, 0.498, 0.7258], ["O", 0.8769, 0.3008, 0.5901], ["Mg", 0.1612, 0.1204, 0.462], ["O", 0.348, 0.5535, 0.741], ["Mg", 0.4285, 0.4576, 0.5812], ["O", 0.9149, 0.4201, 0.7198], ["Mg", 0.3574, 0.8317, 0.8456], ["O", 0.0342, 0.1385, 0.6896], ["Ca", 0.2651, 0.3286, 0.689], ["O", 0.146, 0.6793, 0.5748], ["O", 0.69, 0.7464, 0.5506], ["O", 0.8482, 0.8954, 0.3301], ["O", 0.1863, 0.8078, 0.3521], ["O", 0.8007, 0.1248, 0.7756], ["O", 0.9235, 0.9447, 0.7952], ["O", 0.4745, 0.8468, 0.6494], ["Mg", 0.4679, 0.9682, 0.3389], ["O", 0.2185, 0.2103, 0.7863], ["Mg", 0.446, 0.0005, 0.6636], ["O", 0.1672, 0.767, 0.8166], ["Ca", 0.4844, 0.2548, 0.6171], ["Mg", 0.2046, 0.8378, 0.747], ["O", 0.4366, 0.9921, 0.265], ["O", 0.1299, 0.8726, 0.2515], ["Ca", 0.9613, 0.768, 0.8339], ["Ca", 0.3364, 0.1171, 0.2484], ["O", 0.8037, 0.0312, 0.6026], ["Ca", 0.9587, 0.6189, 0.3171], ["O", 0.4618, 0.3501, 0.2246], ["Ca", 0.8613, 0.2947, 0.5072], ["Ca", 0.7486, 0.2605, 0.3546], ["Mg", 0.4367, 0.2247, 0.3656], ["O", 0.7363, 0.3154, 0.4417], ["O", 0.586, 0.1062, 0.5286], ["O", 0.6815, 0.8097, 0.7234], ["Mg", 0.2005, 0.0943, 0.5647], ["Mg", 0.2463, 0.9272, 0.4194], ["Mg", 0.5063, 0.8655, 0.2451], ["O", 0.9105, 0.6454, 0.4868], ["Mg", 0.085, 0.775, 0.5213], ["Ca", 0.6925, 0.3614, 0.7072], ["Mg", 0.9493, 0.6217, 0.7186], ["Ca", 0.5553, 0.5652, 0.7162], ["O", 0.5756, 0.4247, 0.552], ["O", 0.8631, 0.2422, 0.8707], ["O", 0.598, 0.3143, 0.3204], ["Ca", 0.6916, 0.4863, 0.8365], ["O", 0.8667, 0.6146, 0.6498], ["O", 0.5538, 0.8658, 0.8243], ["Mg", 0.8421, 0.3809, 0.9043], ["O", 0.5574, 0.5976, 0.3246], ["O", 0.3267, 0.0183, 0.607], ["Ca", 0.6947, 0.3804, 0.2428], ["Mg", 0.0126, 0.3074, 0.4147], ["O", 0.0693, 0.9464, 0.4223], ["Mg", 0.0801, 0.053, 0.7446], ["Ca", 0.4584, 0.7945, 0.7341], ["O", 0.2582, 0.1453, 0.3255], ["O", 0.6663, 0.8479, 0.2449], ["Ca", 0.6221, 0.0598, 0.4467], ["O", 0.791, 0.5993, 0.2681], ["Mg", 0.6482, 0.499, 0.3516], ["Ca", 0.108, 0.8287, 0.6337], ["Mg", 0.5199, 0.6945, 0.8658], ["O", 0.6257, 0.1741, 0.655], ["O", 0.1535, 0.6808, 0.7], ["O", 0.0344, 0.8942, 0.5623], ["Ca", 0.5886, 0.7811, 0.3679], ["O", 0.1989, 0.2956, 0.4239], ["O", 0.111, 0.5754, 0.2739], ["O", 0.2651, 0.8447, 0.4828], ["Ca", 0.9892, 0.4985, 0.6277], ["Ca", 0.4163, 0.1766, 0.7773], ["Mg", 0.6947, 0.1253, 0.5925], ["O", 0.4811, 0.5767, 0.6406], ["O", 0.6641, 0.0177, 0.36], ["O", 0.4067, 0.0286, 0.8587], ["Mg", 0.8888, 0.5099, 0.4309], ["Ca", 0.0377, 0.2211, 0.6063], ["Ca", 0.0672, 0.9299, 0.3328], ["O", 0.055, 0.8674, 0.7213], ["O", 0.1393, 0.4268, 0.6554], ["Ca", 0.991, 0.1756, 0.8256], ["Mg", 0.3793, 0.9986, 0.5333], ["Ca", 0.3085, 0.6346, 0.6246], ["Ca", 0.2855, 0.4382, 0.8136], ["O", 0.6616, 0.2959, 0.7906], ["Mg", 0.1134, 0.5793, 0.8438], ["H", 0.3206, 0.7046, 0.1801], ["H", 0.1359, 0.5718, 0.2383], ["H", 0.0661, 0.8327, 0.2228], ["H", 0.4569, 0.3662, 0.1882], ["H", 0.581, 0.286, 0.9265], ["H", 0.3782, 0.0558, 0.8897], ["H", 0.7608, 0.7709, 0.9057], ["H", 0.4678, 0.4462, 0.8903]]}, "structure_after_r2scan": {"lattice_angstrom": [[11.0, 0.0, 0.0], [-5.5, 9.526, 0.0], [0.0, 0.0, 25.749]], "sites_fractional": [["Mo", 0.1639, 0.6884, 0.0562], ["S", 0.8322, 0.3565, 0.9991], ["S", 0.8314, 0.3556, 0.118], ["Mo", 0.3308, 0.0211, 0.0574], ["S", 0.9973, 0.6902, 0.9962], ["S", 0.9991, 0.69, 0.1183], ["Mo", 0.1642, 0.1888, 0.0563], ["S", 0.8337, 0.8576, 0.9961], ["S", 0.8306, 0.8556, 0.1181], ["Mo", 0.3321, 0.5243, 0.0544], ["S", 0.9977, 0.1888, 0.9957], ["S", 0.9985, 0.1883, 0.1178], ["Mo", 0.4992, 0.8566, 0.0557], ["S", 0.1625, 0.5216, 0.9948], ["S", 0.166, 0.5228, 0.1163], ["Mo", 0.4989, 0.3563, 0.0564], ["S", 0.1649, 0.0216, 0.9963], ["S", 0.1654, 0.024, 0.1181], ["Mo", 0.6665, 0.6901, 0.0561], ["S", 0.3319, 0.3549, 0.9949], ["S", 0.3303, 0.3589, 0.1154], ["Mo", 0.8313, 0.0227, 0.0569], ["S", 0.501, 0.6913, 0.9941], ["S", 0.5004, 0.6904, 0.1153], ["Mo", 0.6634, 0.1869, 0.0572], ["S", 0.3304, 0.8557, 0.9956], ["S", 0.3316, 0.8536, 0.1173], ["Mo", 0.8319, 0.5247, 0.0576], ["S", 0.4961, 0.1865, 0.9972], ["S", 0.4978, 0.1884, 0.1177], ["Mo", 0.9984, 0.8562, 0.0574], ["S", 0.6661, 0.5229, 0.9959], ["S", 0.6647, 0.5238, 0.1177], ["Mo", 0.9996, 0.3551, 0.0572], ["S", 0.6661, 0.0239, 0.9954], ["S", 0.6639, 0.0204, 0.1179], ["O", 0.4383, 0.0615, 0.3923], ["Mg", 0.861, 0.8127, 0.7338], ["Mg", 0.8419, 0.0088, 0.3904], ["O", 0.0811, 0.1633, 0.5273], ["Mg", 0.1782, 0.3541, 0.4998], ["Mg", 0.7324, 0.9041, 0.7996], ["Ca", 0.8062, 0.0821, 0.6953], ["Ca", 0.6364, 0.1006, 0.8392], ["Mg", 0.7438, 0.7431, 0.2721], ["O", 0.4833, 0.335, 0.7076], ["Ca", 0.4011, 0.4838, 0.2678], ["O", 0.0674, 0.4392, 0.4722], ["O", 0.7188, 0.7728, 0.8686], ["Mg", 0.1604, 0.2306, 0.3506], ["Ca", 0.5373, 0.2974, 0.4807], ["O", 0.3176, 0.1262, 0.5028], ["Mg", 0.3544, 0.454, 0.3983], ["O", 0.8372, 0.6172, 0.3793], ["O", 0.8523, 0.1308, 0.4501], ["O", 0.6345, 0.3327, 0.9039], ["O", 0.7421, 0.8259, 0.4359], ["O", 0.3392, 0.5191, 0.5318], ["O", 0.8048, 0.6303, 0.7661], ["O", 0.304, 0.6357, 0.8718], ["O", 0.3523, 0.6333, 0.2197], ["O", 0.494, 0.5029, 0.857], ["Ca", 0.8077, 0.0601, 0.2802], ["O", 0.4002, 0.6385, 0.424], ["Ca", 0.6444, 0.8015, 0.6261], ["Ca", 0.86, 0.9603, 0.5251], ["O", 0.9159, 0.5435, 0.8664], ["O", 0.3984, 0.9808, 0.7395], ["Ca", 0.2326, 0.6255, 0.3669], ["O", 0.971, 0.1916, 0.3455], ["Mg", 0.247, 0.7977, 0.2806], ["O", 0.2843, 0.2656, 0.6091], ["O", 0.4099, 0.7729, 0.3165], ["Mg", 0.0317, 0.3798, 0.3052], ["Ca", 0.2488, 0.6408, 0.4979], ["Ca", 0.7902, 0.6209, 0.566], ["Mg", 0.8847, 0.7661, 0.4305], ["O", 0.241, 0.427, 0.3306], ["O", 0.0698, 0.4076, 0.8044], ["O", 0.4924, 0.3974, 0.408], ["O", 0.9841, 0.4519, 0.3699], ["Ca", 0.5614, 0.6375, 0.484], ["Mg", 0.8664, 0.324, 0.7857], ["O", 0.8445, 0.2973, 0.2708], ["Mg", 0.1311, 0.497, 0.7273], ["O", 0.8795, 0.3012, 0.5865], ["Mg", 0.1585, 0.1145, 0.4645], ["O", 0.3484, 0.5508, 0.7454], ["Mg", 0.4231, 0.4548, 0.5817], ["O", 0.9205, 0.4312, 0.7216], ["Mg", 0.3512, 0.8291, 0.849], ["O", 0.029, 0.1328, 0.6936], ["Ca", 0.2666, 0.3311, 0.6899], ["O", 0.142, 0.6761, 0.5747], ["O", 0.6912, 0.7472, 0.5495], ["O", 0.8466, 0.8979, 0.3252], ["O", 0.1713, 0.7973, 0.3517], ["O", 0.7979, 0.1116, 0.7816], ["O", 0.9314, 0.9453, 0.7986], ["O", 0.4783, 0.8469, 0.6515], ["Mg", 0.4795, 0.9721, 0.3335], ["O", 0.2263, 0.2111, 0.7894], ["Mg", 0.4444, 0.9981, 0.6637], ["O", 0.1656, 0.766, 0.8184], ["Ca", 0.482, 0.253, 0.6166], ["Mg", 0.2082, 0.8393, 0.7481], ["O", 0.4286, 0.9718, 0.2578], ["O", 0.1261, 0.8712, 0.2486], ["Ca", 0.9635, 0.7682, 0.834], ["Ca", 0.3271, 0.0976, 0.2443], ["O", 0.7985, 0.0256, 0.6065], ["Ca", 0.9562, 0.606, 0.3123], ["O", 0.4605, 0.3317, 0.2213], ["Ca", 0.853, 0.2956, 0.5045], ["Ca", 0.7526, 0.2627, 0.3535], ["Mg", 0.4375, 0.2246, 0.3623], ["O", 0.7312, 0.3186, 0.4384], ["O", 0.5876, 0.1079, 0.5279], ["O", 0.6906, 0.8239, 0.7247], ["Mg", 0.1974, 0.0925, 0.5666], ["Mg", 0.2443, 0.9211, 0.4161], ["Mg", 0.4929, 0.8243, 0.2452], ["O", 0.9105, 0.6459, 0.4847], ["Mg", 0.0846, 0.7734, 0.5206], ["Ca", 0.6979, 0.3593, 0.7045], ["Mg", 0.9525, 0.6267, 0.7189], ["Ca", 0.5582, 0.5668, 0.7173], ["O", 0.5744, 0.4275, 0.552], ["O", 0.8442, 0.2142, 0.8818], ["O", 0.6054, 0.3261, 0.3193], ["Ca", 0.6932, 0.482, 0.8333], ["O", 0.8651, 0.612, 0.6502], ["O", 0.5385, 0.8583, 0.8243], ["Mg", 0.8267, 0.368, 0.9027], ["O", 0.5802, 0.605, 0.315], ["O", 0.3258, 0.0156, 0.6075], ["Ca", 0.7016, 0.3875, 0.2414], ["Mg", 0.0078, 0.3033, 0.4139], ["O", 0.0713, 0.9485, 0.4203], ["Mg", 0.0862, 0.0549, 0.7481], ["Ca", 0.456, 0.7917, 0.7358], ["O", 0.2591, 0.1451, 0.3206], ["O", 0.6792, 0.8616, 0.2348], ["Ca", 0.6159, 0.0579, 0.4446], ["O", 0.8203, 0.6208, 0.2522], ["Mg", 0.6458, 0.5017, 0.3561], ["Ca", 0.1081, 0.8255, 0.6331], ["Mg", 0.5078, 0.6941, 0.8685], ["O", 0.6232, 0.1712, 0.6548], ["O", 0.1617, 0.6843, 0.7009], ["O", 0.0332, 0.8909, 0.5621], ["Ca", 0.5858, 0.7709, 0.3645], ["O", 0.1873, 0.2843, 0.4263], ["O", 0.1298, 0.5829, 0.2742], ["O", 0.2668, 0.8472, 0.4819], ["Ca", 0.9863, 0.4921, 0.6286], ["Ca", 0.4215, 0.1806, 0.7751], ["Mg", 0.6983, 0.1291, 0.5928], ["O", 0.4772, 0.5735, 0.642], ["O", 0.6674, 0.0181, 0.3572], ["O", 0.4123, 0.0297, 0.8668], ["Mg", 0.8926, 0.5129, 0.4281], ["Ca", 0.032, 0.2201, 0.6105], ["Ca", 0.0597, 0.9231, 0.3312], ["O", 0.058, 0.867, 0.7228], ["O", 0.1431, 0.4291, 0.6568], ["Ca", 0.986, 0.1703, 0.8312], ["Mg", 0.3795, 0.0001, 0.5332], ["Ca", 0.3048, 0.6371, 0.6254], ["Ca", 0.2837, 0.4325, 0.8169], ["O", 0.6666, 0.2916, 0.7919], ["Mg", 0.1063, 0.5749, 0.8467], ["H", 0.3261, 0.6133, 0.1839], ["H", 0.2014, 0.5851, 0.2505], ["H", 0.0393, 0.806, 0.2312], ["H", 0.456, 0.3524, 0.1853], ["H", 0.5509, 0.2418, 0.903], ["H", 0.3466, 0.0384, 0.8888], ["H", 0.7693, 0.8385, 0.896], ["H", 0.4871, 0.4555, 0.8894]]}, "definitions": "The barrier for holes is the channel's valence edge less the insulator's, and that for electrons is the insulator's conduction edge less the channel's. By our own rule, the glass's valence edge passes over one filled level for every 20 anions, which in oxides usually puts it 0.2 to 0.7 eV under the highest, and with nitrogen can put it further. Its conduction edge passes over up to as many empty levels that are spread over fewer than ten atoms.", "run_times": ["r²SCAN and HSE06 on the channel in our DFT code, 2 runs (3 to 12 atoms): 8 to 30 s each on 16 vCPUs (AMD EPYC, Intel Xeon).", "melt, quench and vibrations of the glass with PET-MAD, 6 runs (120 atoms): 2,224 to 3,639 s each on 4 vCPUs (AMD EPYC).", "r²SCAN relaxation of the glass in our DFT code, 6 runs (120 atoms): 100 to 439 s each on 16 vCPUs (AMD EPYC, Intel Xeon).", "levels of the glass in our DFT code, once with HSE06 and twice with dielectric-dependent PBE0, 6 runs (120 atoms): 294 to 620 s each on 16 vCPUs (AMD EPYC).", "melt and quench of the film with PET-MAD, 16 runs (144 atoms): 1,894 to 3,994 s each on 4 vCPUs (AMD EPYC).", "relaxation of the sheet on the film with PET-MAD and D3, 16 runs (180 atoms): 524 to 746 s each on 4 vCPUs (AMD EPYC).", "r²SCAN+rVV10 relaxation of the stack in our DFT code, 16 runs (180 atoms): 77 to 166 s each on 16 vCPUs (AMD EPYC)."]}